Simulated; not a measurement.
{"formula": "La8Ir3AuTe4", "space_group": "R-3m", "property": "orbital make-up of the electronic states", "method": {"name": "r²SCAN+rVV10, with Löwdin's projections of the states", "program": "our DFT code", "known_error": "In our tests on 61 crystals, our DFT code and VASP agreed within 0.05 eV on a centre and 1 point on a share nine times in ten, but another choice of orbitals often changes a share by 10 to 60% of itself, and typically moves a centre by 0.1 eV, or by 0.3 for an early metal's d and 0.7 for a metal's p."}, "notes": ["Our DFT code projects the states on free atoms' orbitals, made orthogonal by Löwdin's method, and our own script averages over energy, so counts and shares are approximate.", "A shell's centre is the mean energy of the middle 80% of its filled states, over all its element's atoms, and its marks are the means around their 10% and 90% points. Its count includes its share of the bonds, so a formally empty shell has one too.", "Energies are from the Fermi level, and states are counted down to −12 eV, or −17 for La 5d, Te 5s and Te 5p. A shell may have gaps between its marks, so its centre is a mean and needn't be a level. Weight in a distant band can pull a mark far out, and the centre too.", "Densities of states are of both spins, and are converged to about 5%, except beside narrow peaks and in dips. Those at the Fermi level are averaged over about 0.1 eV, so beside a steep edge they take in its tail.", "The rest of the states lies in shells that aren't named, such as most elements' outer s, or in no orbital, as between the atoms. Most metals' empty p shells aren't projected on, so their neighbours' counts and shares take in part of that weight.", "The d shell of La is wide enough to take in part of the neighbours' states, so its weight in the filled states and at the Fermi level can be too high.", "The f shell of La is empty in the free atom, so its count is mixed in from other states, and its weight in the filled states and at the Fermi level depends much on the projection.", "These states are calculated without spin–orbit coupling, which would split Au 5d, Ir 5d and Te 5p."], "structure": {"cell": {"a": 8.595, "c": 22.885}, "sites": [["La", "6c", 0, 0, 0.2365], ["La", "18h", 0.1597, 0.8403, 0.0958], ["Ir", "9d", 0.5, 0, 0.5], ["Au", "3b", 0, 0, 0.5], ["Te", "3a", 0, 0, 0], ["Te", "9e", 0.5, 0, 0]], "relaxed_in": "r²SCAN+rVV10", "starting_structure": "a calculated one from the Alexandria database"}, "values": {"filled_shells": {"La 5d": {"electrons_per_atom": 2.0, "centre_eV": -2.61, "lower_mark_eV": -5.5, "upper_mark_eV": -0.2}, "La 4f": {"electrons_per_atom": 0.2, "centre_eV": -2.15, "lower_mark_eV": -3.6, "upper_mark_eV": -0.3}, "Ir 5d": {"electrons_per_atom": 8.1, "centre_eV": -2.48, "lower_mark_eV": -3.2, "upper_mark_eV": -2.0}, "Au 5d": {"electrons_per_atom": 9.5, "centre_eV": -5.35, "lower_mark_eV": -5.4, "upper_mark_eV": -5.2}, "Te 5s": {"electrons_per_atom": 1.6, "centre_eV": -11.33, "lower_mark_eV": -11.7, "upper_mark_eV": -10.9}, "Te 5p": {"electrons_per_atom": 4.5, "centre_eV": -3.0, "lower_mark_eV": -4.0, "upper_mark_eV": -1.8}}, "states_at_the_fermi_level_per_eV_per_atom": 0.75, "mean_states_per_eV_per_atom_in_ranges_from_the_fermi_level": {"−1.5 to 0 eV": 0.25, "−0.3 to 0 eV": 0.71, "0 to 0.3 eV": 0.52, "0 to 1.5 eV": 0.79}, "shares_at_the_fermi_level_percent": {"La 5d": 61, "Te 5p": 8, "La 4f": 6, "Ir 5d": 3, "the rest": 22}, "states_at_the_fermi_level_per_eV_per_atom_of_its_element": {"La 5d": 0.91, "La 4f": 0.095, "Ir 5d": 0.11, "Au 5d": 0.026, "Te 5s": 0.013, "Te 5p": 0.23}}, "ground_state": {"method": "r²SCAN+rVV10", "program": "our DFT code", "energy_above_hull_meV_per_atom": 43, "magnetic_order": "none"}, "notes_on_the_results": {"notes": ["Within 1.5 eV of the Fermi level the density of states, per eV and atom and averaged over about 0.1 eV, is highest (1.51) at +1.10 eV. It stays above half of that from +0.48 to +1.28 eV. Within 1.5 eV of the Fermi level it is lowest (0.005) at −1.25 eV."]}, "run_times": {"this_property": ["Our DFT code, r²SCAN+rVV10 single point with density of states (16 atoms, 5×5×5 k-mesh, 10×10×10 k-mesh for the density of states): 65 s on 16 vCPUs (AMD EPYC)."]}}